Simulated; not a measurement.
{"material": "amorphous Si₃₇S₆₃", "family": "selector and phase-change alloys", "design": {"base": "S", "second": "Si", "second_percent": 37, "third": null, "third_percent": 0, "fourth": null, "fourth_percent": 0}, "nominal_atomic_percent": {"S": 63.0, "Si": 37.0}, "method": "One cell of this glass, which learned potentials quenched from the melt and DFT then relaxed. One cell's values scatter about the glass's. The melts were cooled under a load, which was chosen to bring six trial glasses near their measured densities. So fast a quench leaves more disorder than a real glass has, and the composition may really crystallise or unmix. VASP then calculated the cells in r²SCAN+rVV10 at one k-point, without spin. A cell counts as relaxed if no force is over 0.15 eV/Å. A learned potential proposes how the ions follow a strain or a field, and directions in which it slides are pinned. That can leave one cell's modulus a fifth too high. The moduli are Voigt's averages, an upper bound. Neighbours are counted within 0.4 Å of the sum of their covalent radii but not across four-membered rings, and their means are over the atoms. The mean bond length averages each kind of bond's median. The formation energy is from the elements' crystals and molecules, whose runs had their own cutoff and k-meshes, with no correction. The electrons' responses are plain r²SCAN's. The spectrum is of independent electrons on a finer mesh, with the empty bands raised by HSE06's shift. Tauc's line is fitted where α is 100,000 to 400,000 per cm. The index is at 1550 nm, from that spectrum alone. The index leaves out the defects' absorption, below the Tauc gap or under 0.25 eV in r²SCAN. A nearly gapless cell's index can be a fifth from the others'.", "check_against_measurements": {"summary": "Against measurements on chalcogenide films and glasses, this method's mean error, and its root-mean-square error in a change, were: density 3% low and 4% (32 cases, and 1 with no value); Young's modulus 14% low and 20% (32 cases); index 7% high and 11% (18 cases); dielectric constant κ 4% high and 24% (8 cases, and 2 with no value); Tauc gap 22% low and 29% (27 cases). Over amorphous materials of all sorts, they were 1% high and 2% for 50 bond lengths, and 1% high and 13% for 53 coordination numbers. Between like materials the Tauc gap did no better than predicting no change. There were too few cases to judge dielectric constant κ. No formation energy or thermal conductivity was compared.", "properties": {"density": {"bar": "met", "least_change_taken_as_resolved": "10%"}, "Young's modulus": {"bar": "missed, with an error in a change of 20%, against a bar of 13% and 44% for predicting no change", "least_change_taken_as_resolved": "22%"}, "refractive index": {"bar": "missed, with an error in a change of 11%, against a bar of 3.5% and 22% for predicting no change", "least_change_taken_as_resolved": "13%"}, "mean bond length": {"bar": "missed, with an error in a change of 2.7% among films, against a bar of 2% and 22% for predicting no change", "least_change_taken_as_resolved": "4%"}, "mean coordination number": {"bar": "missed, with an error in a change of 13% (15% among films), against a bar of 10% and 69% for predicting no change", "least_change_taken_as_resolved": "17%"}}, "failed": {"Tauc gap, between like materials": "an error in a change of 29%, against a bar of 9% and 24% for predicting no change"}}, "atoms_in_the_cell": {"S": 63, "Si": 37}, "density_g_per_cm3": 1.721, "youngs_modulus_gpa": 14.524, "mean_coordination": 2.76, "mean_bond_length_angstrom": 2.158, "formation_energy_ev_per_atom": -0.579, "static_dielectric_constant": 5.169, "refractive_index": 1.884, "tauc_gap_ev": 2.969, "bulk_modulus_gpa": 10.302, "shear_modulus_gpa": 5.741, "electronic_dielectric_constant": 3.563, "hse06_gap_between_levels_at_gamma_ev": 3.049, "failures": [], "structure_from_the_learned_potential": {"cubic_cell_side_angstrom": 14.393, "positions_angstrom": {"S": [[9.651, 0.636, 12.258], [11.772, 10.249, 8.922], [7.032, 10.818, 10.219], [10.28, 0.086, 2.377], [9.503, 12.95, 9.183], [6.664, 12.423, 5.202], [4.38, 6.07, 4.673], [2.282, 7.746, 8.677], [8.684, 4.551, 3.931], [13.331, 7.699, 7.762], [7.425, 6.212, 6.329], [10.385, 7.492, 5.519], [7.538, 12.116, 13.373], [5.495, 8.974, 6.291], [10.616, 13.494, 5.922], [12.671, 13.698, 8.864], [14.167, 9.178, 11.564], [4.011, 12.762, 2.673], [1.292, 4.923, 7.336], [1.649, 14.386, 0.865], [6.531, 14.308, 11.212], [6.229, 5.138, 11.986], [8.074, 1.497, 5.109], [12.836, 9.815, 0.175], [5.882, 0.19, 7.717], [7.343, 7.836, 3.466], [7.717, 7.431, 9.631], [4.643, 8.333, 10.935], [2.141, 7.455, 13.365], [13.523, 13.794, 3.497], [12.776, 13.632, 14.366], [11.742, 11.812, 11.77], [1.018, 13.064, 11.922], [12.866, 7.782, 2.976], [13.261, 2.036, 1.669], [11.563, 4.731, 1.939], [0.688, 10.855, 7.534], [4.839, 6.712, 1.176], [10.139, 7.573, 0.658], [5.029, 1.075, 4.459], [1.205, 5.053, 10.759], [11.561, 2.303, 4.718], [1.823, 6.225, 2.321], [4.403, 5.083, 9.168], [7.267, 13.556, 2.152], [4.146, 11.874, 11.917], [1.069, 8.025, 5.388], [8.279, 4.684, 0.37], [5.276, 1.481, 1.052], [9.536, 5.148, 11.376], [13.28, 6.361, 13.774], [7.643, 8.211, 12.77], [3.208, 1.012, 12.437], [3.58, 9.215, 3.126], [4.178, 11.198, 8.328], [2.955, 14.361, 9.272], [12.534, 10.275, 5.446], [2.864, 4.312, 13.797], [11.061, 8.357, 11.842], [14.247, 1.989, 12.806], [3.073, 13.084, 5.98], [10.467, 10.04, 2.87], [10.28, 1.778, 7.827]], "Si": [[12.015, 0.934, 3.173], [10.794, 14.12, 7.979], [4.171, 13.282, 7.909], [2.676, 10.959, 6.759], [4.644, 12.102, 4.6], [9.512, 4.077, 2.042], [0.889, 7.002, 7.258], [3.69, 7.066, 2.936], [9.326, 1.827, 1.418], [12.846, 8.321, 13.016], [14.054, 14.35, 1.515], [3.013, 13.59, 11.307], [8.65, 6.593, 4.612], [6.719, 8.813, 10.928], [4.628, 6.164, 11.034], [3.993, 9.91, 5.092], [11.616, 8.793, 1.571], [1.298, 0.401, 13.136], [6.265, 12.236, 11.664], [7.764, 14.24, 12.996], [11.518, 8.8, 4.259], [6.512, 0.118, 5.654], [7.313, 0.793, 0.739], [11.415, 12.191, 9.731], [5.387, 0.027, 2.604], [2.369, 5.639, 9.056], [2.644, 5.727, 12.185], [12.589, 1.349, 13.984], [10.355, 2.082, 13.699], [7.85, 6.453, 11.532], [9.922, 4.431, 13.353], [2.898, 6.151, 0.478], [11.328, 5.87, 0.131], [10.061, 1.139, 5.804], [14.062, 9.246, 6.471], [6.072, 7.3, 5.123], [12.23, 9.876, 10.954]]}}, "structure_relaxed_by_dft": {"cubic_cell_side_angstrom": 14.344, "positions_angstrom": {"S": [[9.71, 0.92, 12.084], [11.65, 10.229, 8.944], [6.951, 10.534, 9.965], [10.287, 0.035, 2.286], [9.362, 12.918, 9.204], [6.517, 12.267, 5.063], [4.389, 5.92, 4.736], [2.305, 7.721, 8.696], [8.718, 4.469, 4.03], [13.296, 7.736, 7.807], [7.419, 6.143, 6.367], [10.32, 7.531, 5.557], [7.751, 12.345, 12.38], [5.485, 8.875, 6.299], [10.499, 13.356, 5.914], [12.508, 13.686, 8.851], [14.075, 9.166, 11.557], [4.083, 12.543, 2.418], [1.246, 4.934, 7.352], [1.706, 0.107, 0.832], [6.326, 0.612, 11.233], [6.108, 5.023, 12.147], [8.044, 1.328, 4.84], [12.765, 9.845, 0.221], [6.251, 0.179, 7.642], [7.313, 7.707, 3.466], [7.514, 7.12, 9.59], [4.558, 8.178, 11.036], [2.074, 7.369, 13.431], [13.515, 13.712, 3.423], [12.788, 13.693, 14.258], [11.666, 11.808, 11.772], [1.038, 13.224, 11.853], [12.795, 7.809, 3.016], [13.27, 2.074, 1.702], [11.517, 4.728, 2.003], [0.763, 10.848, 7.596], [4.756, 6.552, 1.248], [10.062, 7.619, 0.737], [5.037, 0.938, 4.275], [1.113, 5.064, 10.766], [11.52, 2.192, 4.699], [1.758, 6.091, 2.448], [4.334, 4.979, 9.245], [7.307, 13.324, 1.931], [4.274, 12.137, 11.958], [1.053, 8.044, 5.414], [8.221, 4.685, 0.486], [5.342, 1.356, 0.922], [9.427, 5.051, 11.421], [13.21, 6.396, 13.841], [7.6, 8.12, 12.668], [3.184, 1.261, 12.384], [3.611, 9.048, 3.188], [4.292, 11.117, 8.191], [3.323, 14.28, 9.259], [12.515, 10.3, 5.494], [2.711, 4.219, 13.853], [10.972, 8.357, 11.887], [14.184, 2.156, 12.77], [2.846, 12.956, 5.606], [10.423, 10.096, 2.94], [10.067, 1.74, 7.716]], "Si": [[11.997, 0.887, 3.125], [10.627, 14.055, 7.949], [5.037, 13.056, 8.791], [2.718, 11.118, 6.708], [4.445, 12.038, 4.476], [9.484, 4.014, 2.119], [0.89, 7.022, 7.286], [3.646, 6.915, 3.029], [9.309, 1.779, 1.397], [12.768, 8.336, 13.026], [14.076, 0.013, 1.481], [3.063, 13.74, 11.297], [8.632, 6.538, 4.653], [6.638, 8.682, 10.8], [4.546, 6.04, 11.123], [3.961, 9.831, 5.143], [11.55, 8.845, 1.633], [1.318, 0.589, 13.072], [6.126, 12.664, 10.935], [7.765, 0.099, 12.667], [11.476, 8.841, 4.317], [6.472, 14.329, 5.546], [7.355, 0.667, 0.605], [11.281, 12.181, 9.745], [5.431, 14.194, 2.443], [2.332, 5.623, 9.073], [2.529, 5.634, 12.244], [12.585, 1.463, 13.965], [10.379, 2.185, 13.666], [7.706, 6.323, 11.542], [9.865, 4.492, 13.41], [2.797, 6.044, 0.59], [11.257, 5.922, 0.237], [9.95, 1.038, 5.707], [14.053, 9.289, 6.539], [6.051, 7.208, 5.147], [12.127, 9.87, 10.964]]}}, "run_times": ["melt and quench on a learned NEP in LAMMPS, and an anneal on PET-MAD-S 1.6, 6 runs (100 atoms): 982 to 1,131 s each on 4 vCPUs (AMD EPYC).", "r²SCAN+rVV10 relaxation in VASP, 6 runs (100 atoms): 854 to 3,377 s each on 16 vCPUs (AMD EPYC, Intel Xeon).", "r²SCAN response to a field in VASP, 4 runs (100 atoms): 1,122 to 2,277 s each on 16 vCPUs (AMD EPYC, Intel Xeon).", "r²SCAN+rVV10 force constants in VASP, 4 runs (100 atoms): 846 to 1,469 s each on 16 vCPUs (AMD EPYC, Intel Xeon).", "r²SCAN+rVV10 elastic constants in VASP, 5 runs (100 atoms): 1,137 to 2,058 s each on 16 vCPUs (AMD EPYC, Intel Xeon).", "HSE06 levels in VASP, 4 runs (100 atoms): 132 to 207 s each on 16 vCPUs (AMD EPYC, Intel Xeon).", "r²SCAN optical spectrum in VASP, 4 runs (100 atoms): 349 to 702 s each on 16 vCPUs (AMD EPYC, Intel Xeon).", "r²SCAN+rVV10 elastic constants in VASP, with no result: 1,748 s on 16 vCPUs (AMD EPYC)."]}